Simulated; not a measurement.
{"formula": "Mg4PdAu5", "space_group": "C2/m", "property": "orbital make-up of the electronic states", "method": {"name": "r²SCAN, with Löwdin's projections of the states", "program": "our DFT code", "known_error": "In our tests on 61 crystals, our DFT code and VASP agreed within 0.05 eV on a centre and 1 point on a share nine times in ten, but another choice of orbitals often changes a share by 10 to 60% of itself, and typically moves a centre by 0.1 eV, or by 0.3 for an early metal's d and 0.7 for a metal's p."}, "notes": ["Our DFT code projects the states on free atoms' orbitals, made orthogonal by Löwdin's method, and our own script averages over energy, so counts and shares are approximate.", "A shell's centre is the mean energy of the middle 80% of its filled states, over all its element's atoms, and its marks are the means around their 10% and 90% points. Its count includes its share of the bonds, so a formally empty shell has one too.", "Energies are from the Fermi level, and states are counted down to −12 eV. A shell may have gaps between its marks, so its centre is a mean and needn't be a level. Weight in a distant band can pull a mark far out, and the centre too.", "Densities of states are of both spins, and are converged to about 5%, except beside narrow peaks and in dips. Those at the Fermi level are averaged over about 0.1 eV, so beside a steep edge they take in its tail.", "These states are calculated without spin–orbit coupling, which would split Au 5d."], "caution": "Some of these results are doubtful; see the notes after them.", "values": {"filled_shells": {"Pd 4d": {"electrons_per_atom": 9.6, "centre_eV": -2.77, "lower_mark_eV": -4.9, "upper_mark_eV": -1.7}, "Au 5d": {"electrons_per_atom": 9.8, "centre_eV": -4.94, "lower_mark_eV": -6.2, "upper_mark_eV": -3.3}}, "states_at_the_fermi_level_per_eV_per_atom": 0.29, "mean_states_per_eV_per_atom_in_ranges_from_the_fermi_level": {"−1.5 to 0 eV": 0.3, "−0.3 to 0 eV": 0.3, "0 to 0.3 eV": 0.26, "0 to 1.5 eV": 0.26}, "shares_at_the_fermi_level_percent": {"Au 5d": 10, "Pd 4d": 7, "the rest": 83}, "states_at_the_fermi_level_per_eV_per_atom_of_its_element": {"Pd 4d": 0.21, "Au 5d": 0.058}}, "structure": {"cell": {"a": 14.857, "b": 4.371, "c": 5.644, "beta": 111.53}, "sites": [["Mg", "4i", 0.1973, 0, 0.1047], ["Mg", "4i", 0.4068, 0, 0.6703], ["Pd", "2a", 0, 0, 0], ["Au", "2c", 0, 0, 0.5], ["Au", "4i", 0.2067, 0, 0.6106], ["Au", "4i", 0.3949, 0, 0.1532]], "relaxed_in": "r²SCAN", "starting_structure": "a calculated one from the Alexandria database"}, "ground_state": {"method": "r²SCAN", "program": "our DFT code", "energy_above_hull_meV_per_atom": 30, "magnetic_order": "none"}, "notes_on_the_results": {"notes": ["Within 1.5 eV of the Fermi level the density of states, per eV and atom and averaged over about 0.1 eV, is highest (0.32) at −0.80 eV. Within 1.5 eV of the Fermi level it is lowest (0.25) at +0.30 eV.", "The rest of the states lies in shells that aren't named, such as most elements' outer s, or in no orbital, as between the atoms. At the Fermi level it is so large that the named shells are a poor description. Most metals' empty p shells aren't projected on, so their neighbours' counts and shares take in part of that weight."]}, "run_times": {"this_property": ["Our DFT code, r²SCAN single point with density of states (10 atoms, 567 k-points, 3,328-point k-mesh for the density of states): 68 s on 16 vCPUs (AMD EPYC)."]}}